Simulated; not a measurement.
{"formula": "C10H6F4I2N2S", "space_group": "P-1", "property": "orbital make-up of the electronic states", "method": {"name": "r²SCAN+rVV10, with Löwdin's projections of the states", "program": "our DFT code", "known_error": "In our tests on 61 crystals, our DFT code and VASP agreed within 0.05 eV on a centre and 1 point on a share nine times in ten, but another choice of orbitals often changes a share by 10 to 60% of itself, and typically moves a centre by 0.1 eV, or by 0.3 for an early metal's d and 0.7 for a metal's p."}, "notes": ["Our DFT code projects the states on free atoms' orbitals, made orthogonal by Löwdin's method, and our own script averages over energy, so counts and shares are approximate.", "A shell's centre is the mean energy of the middle 80% of its filled states, over all its element's atoms, and its marks are the means around their 10% and 90% points. Its count includes its share of the bonds, so a formally empty shell has one too.", "Energies are from the valence-band top, and states are counted down to −12 eV. A shell may have gaps between its marks, so its centre is a mean and needn't be a level. Weight in a distant band can pull a mark far out, and the centre too.", "The shares of the highest filled and the lowest empty state are means over any states that are degenerate with them. Those within 0.3 eV can differ, since a flatter band nearby can outweigh that state.", "The rest of the states lies in shells that aren't named, such as most elements' outer s, or in no orbital, as between the atoms.", "These states are calculated without spin–orbit coupling, which would split I 5p.", "The remaining notes are on the crystal's structure and ground state.", "In a crystal of molecules, the gap in r²SCAN+rVV10 was typically 35 to 45% narrower than by G₀W₀ in our tests."], "caution": "Some of these results are doubtful; see the notes after them.", "structure": {"cell": {"a": 7.373, "b": 7.979, "c": 11.356, "alpha": 83.49, "beta": 83.29, "gamma": 84.8}, "sites": [["C", "2i", 0.0332, 0.2977, 0.2971], ["C", "2i", 0.0685, 0.2627, 0.5064], ["C", "2i", 0.0948, 0.8151, 0.4742], ["C", "2i", 0.1334, 0.3204, 0.3895], ["C", "2i", 0.1301, 0.7797, 0.6819], ["C", "2i", 0.1493, 0.7835, 0.0473], ["C", "2i", 0.1845, 0.9216, 0.0974], ["C", "2i", 0.1958, 0.8358, 0.5664], ["C", "2i", 0.4435, 0.7521, 0.0832], ["C", "2i", 0.4601, 0.0205, 0.1727], ["H", "2i", 0.0247, 0.7486, 0.0191], ["H", "2i", 0.0971, 1.0307, 0.1211], ["H", "2i", 0.3278, 0.568, 0.0027], ["H", "2i", 0.3964, 0.1472, 0.1518], ["H", "2i", 0.3968, 0.9864, 0.8642], ["H", "2i", 0.4527, 0.9894, 0.2691], ["N", "2i", 0.3097, 0.6814, 0.0389], ["N", "2i", 0.3661, 0.9017, 0.1188], ["S", "2i", 0.3368, 0.3287, 0.9085], ["I", "2i", 0.1991, 0.2868, 0.6592], ["I", "2i", 0.3709, 0.4483, 0.3448], ["F", "2i", 0.0882, 0.3519, 0.1837], ["F", "2i", 0.1608, 0.8767, 0.3647], ["F", "2i", 0.2229, 0.7982, 0.7728], ["F", "2i", 0.352, 0.9101, 0.5435]], "relaxed_in": "r²SCAN+rVV10", "starting_structure": "a measured one from the Crystallography Open Database"}, "values": {"filled_shells": {"C 2p": {"electrons_per_atom": 2.5, "centre_eV": -6.12, "lower_mark_eV": -10.5, "upper_mark_eV": -1.7}, "H 1s": {"electrons_per_atom": 0.6, "centre_eV": -6.86, "lower_mark_eV": -10.7, "upper_mark_eV": -4.3}, "N 2p": {"electrons_per_atom": 3.3, "centre_eV": -6.66, "lower_mark_eV": -11.1, "upper_mark_eV": -2.3}, "S 3p": {"electrons_per_atom": 4.4, "centre_eV": -1.9, "lower_mark_eV": -5.4, "upper_mark_eV": -0.2}, "I 5p": {"electrons_per_atom": 4.8, "centre_eV": -2.27, "lower_mark_eV": -5.3, "upper_mark_eV": -1.0}, "F 2p": {"electrons_per_atom": 5.2, "centre_eV": -7.18, "lower_mark_eV": -10.2, "upper_mark_eV": -4.3}}, "shares_within_0.3_eV_of_the_valence_band_top_percent": {"S 3p": 48, "C 2p": 32, "N 2p": 13, "I 5p": 4, "H 1s": 1, "the rest": 2}, "shares_within_0.3_eV_of_the_conduction_band_bottom_percent": {"I 5p": 41, "C 2p": 23, "F 2p": 5, "S 3p": 3, "N 2p": 2, "the rest": 26}, "shares_of_the_highest_filled_state_percent": {"S 3p": 49, "C 2p": 34, "N 2p": 13, "I 5p": 1, "H 1s": 1, "the rest": 3}, "shares_of_the_lowest_empty_state_percent": {"I 5p": 38, "C 2p": 23, "F 2p": 5, "S 3p": 2, "N 2p": 1, "H 1s": 1, "the rest": 29}}, "ground_state": {"method": "r²SCAN+rVV10", "program": "our DFT code", "energy_above_hull_meV_per_atom": 338, "magnetic_order": "none"}, "notes_on_the_results": {"notes": ["What a shell has below the lowest energy that is counted, as in the 2s bands of N, O and F, is left out, so its count can be short. That limit may run through a band here, so the marks and centres of C 2p, H 1s, N 2p and F 2p may depend on it.", "The remaining notes are on the crystal's structure and ground state.", "Its volume ends 7% smaller than in the measured structure from which it began. The calculation leaves out thermal and zero-point expansion."]}, "run_times": {"this_property": ["Our DFT code, r²SCAN+rVV10 single point with density of states (50 atoms, 48 k-points, 280-point k-mesh for the density of states): 6.3 min on 16 vCPUs (Intel Xeon)."]}}